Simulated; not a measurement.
{"formula": "AuInS", "space_group": "P2_1/c", "property": "point defect", "of": {"defect": "interstitial Au"}, "method": {"name": "DD-RSH-CAM supercell at one k-point, with the atoms held where r²SCAN left them after a search in PBEsol, and corrected for its size", "program": "VASP 6.6.1, with our DFT code for the band gap and the permittivities, and pydefect 0.10.1 for the correction"}, "notes": ["Charges from +3 to −1 were calculated, in a supercell of 48 atoms whose images lie 9.9 Å apart. There, at one mean-value k-point, away from Γ, VASP relaxed 14 defect structures with PBEsol, and then, with r²SCAN, the best at each charge that the defect held. A relaxation stops, often at its first step in the second functional, once it is predicted to gain under 4 meV more in the first or 8 meV in the second, and that gain is counted. One that runs out of steps may have up to 50 meV left. The size correction (after Kumagai and Oba) uses a static permittivity of 12 to 25 by axis.", "Where Au has a partly filled d or f shell, its levels are less sure, since its structures and spins come from semilocal functionals, and a hybrid too can misplace such a shell.", "Each charge's spin was chosen at a k-point that splits degenerate levels, and in PBEsol unless another came close there, so a higher one may be the true one. Only its likeliest places were calculated, so a lower one may have been missed. Only the nearest neighbours are listed, so longer bonds may be left out.", "The remaining notes are on the crystal's structure and ground state.", "The gap in r²SCAN is typically 20 to 30% too narrow, by our tests."], "caution": "Some of these results are doubtful; see the notes after them.", "values": {"host_band_gap_eV": 1.31, "stable_charges": [1, 0], "transition_levels": [{"charges": "+1/0", "above_valence_band_eV": null, "below_conduction_band_eV": null}]}, "structure": {"cell": {"a": 6.608, "b": 6.419, "c": 7.206, "beta": 114.58}, "sites": [["Au", "4e", 0.2342, 0.2417, 0.2561], ["In", "4e", 0.3674, 0.6139, 0.1963], ["S", "4e", 0.1397, 0.6263, 0.8017]], "relaxed_in": "r²SCAN", "starting_structure": "a calculated one from the Alexandria database"}, "ground_state": {"method": "r²SCAN", "program": "our DFT code", "energy_above_hull_meV_per_atom": 42, "magnetic_order": "none"}, "notes_on_the_results": {"notes": ["VASP then ran DD-RSH-CAM on four of the defect's structures and on the perfect cell, with the atoms held. Those are the states that were stable in r²SCAN or might become so, with any other spin that lay lowest in PBEsol but that neither of the two could hold, and the hybrid hasn't tested any other charge. The valence-band top is the perfect cell's highest level, moved by r²SCAN's step from its k-point to the true top, and the gap of 1.3 eV is DD-RSH-CAM's by our DFT code. These values leave out spin–orbit coupling, which hardly changes the ground state's gap. DD-RSH-CAM's share of exact exchange falls from 100% at short range to 8% at long range, which is the inverse of the crystal's electronic permittivity, and is half way between at 0.4 Å. Where a band edge is made of d levels whose shell isn't full, DD-RSH-CAM's gap can be far too wide: by 1 to 3 eV in the monoxides from MnO to NiO (Liu et al., 2020, J. Phys.: Condens. Matter 32, 015502). In our tests it is 0.7 eV too wide in TiO₂, whose shell is empty, and in LiCoO₂, whose cobalt has no moment, it is 6.5 eV where HSE06 gives 4.2.", "A carrier is widely spread in the hybrid. In so small a cell its exchange with itself and the size correction then make its level too deep, so that isn't settled.", "As the Fermi level rises through the gap, the defect's charge goes from +1 to 0. (+1/0) isn't settled, and came out 1.24 eV above the valence-band top and 0.06 eV below the conduction-band bottom. No negative state was found to be stable in the gap.", "Counting from the valence-band top, the study from r²SCAN's energies, in HSE06's gap of 1.4 eV, has (+1/0) shallow, about 0.018 eV from the conduction-band bottom by a hydrogen-like model.", "At a charge of +1, it has 3 Au at 2.62 to 3.10 Å and 3 In at 2.63 to 2.87 Å. At a charge of 0, with one unpaired electron and 38% of the atoms' spin on two In and four Au, it has 1 S at 2.50 Å, 3 In at 2.76 Å and 2 Au at 2.77 to 2.96 Å, and one In atom has moved 0.9 Å away from it.", "At a charge of 0 a carrier has a wide orbital, which in so small a cell gains up to 0.15 eV too much by exchange with itself, so it may be bound that much less."], "on_the_method": {"known_error": "This sort of defect wasn't checked systematically, but donors' levels deeper than 0.1 eV were 0.4 eV from measured ones on average, and anion vacancies' 0.2 eV."}}, "run_times": {"this_property": ["Our DFT code, r²SCAN DFPT permittivity and Born charges with their ground state (12 atoms, 90 k-points, 7×7×7 k-mesh for the density and further k-points of its own for the field's response): 1.8 min on 16 vCPUs (AMD EPYC).", "Our DFT code, RPA@r²SCAN dielectric matrix at one q-point with its ground state (12 atoms, 4 k-points, 1,160 empty bands, 150 eV screening cutoff): 1.9 min on 16 vCPUs (Intel Xeon).", "Our DFT code, DD-RSH-CAM single point (12 atoms, 64 k-points): 2.3 min on 16 vCPUs (Intel Xeon).", "Our DFT code, DD-RSH-CAM's screened stand-in single point with band energies (12 atoms, 64 k-points, bands at 7 k-points): 4.5 min on 16 vCPUs (Intel Xeon).", "Our DFT code, r²SCAN single point (12 atoms, 36 k-points): 12 s on 4 vCPUs (Intel Xeon).", "Our DFT code, HSE06 single point with band energies (12 atoms, 64 k-points, bands at 7 k-points): 3.3 min on 16 vCPUs (AMD EPYC).", "Our DFT code, r²SCAN single point with band energies (12 atoms, 80 k-points, bands at 4 k-points): 20 s on 4 vCPUs (Intel Xeon).", "Our DFT code, r²SCAN DFPT Γ-point phonons, permittivity and Born charges with their ground state (12 atoms, 90 k-points, 7×7×7 k-mesh for the density and further k-points of its own for the field's response): 2.1 min on 16 vCPUs (AMD EPYC).", "pydefect, finite-size charge corrections, 18 runs: 1 to 3 s each on 4 vCPUs, summing to 32 s.", "Its runs, timed or not, include those on the perfect crystal, and the semilocal search for the defect's structures."]}}